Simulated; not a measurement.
{"formula": "HgSe", "space_group": "F-43m", "property": "sound speeds, the Debye temperature, and rough estimates of the thermal conductivity", "method": {"name": "Christoffel's equation for sound, starting from the crystal as relaxed in rev-vdW-DF2", "program": "VASP 6.6.1", "run_in": "rev-vdW-DF2", "by_quantity": ["Debye temperature, longitudinal speed of sound, transverse speed of sound: rev-vdW-DF2, from the elastic constants"], "in_general": "The elastic constants, from strained cells in the ground state's own method, give the speeds and the Debye temperature. Cahill's model gives the conductivity of a glass, and Slack's formula a rough one for the crystal, with no scattering calculated and the anharmonicity guessed from Poisson's ratio. In our test on 51 measured crystals, with r²SCAN's elastic constants, Slack's was typically off by a factor of 2.6, either way. The ground state's own program gives the stresses. Our own scripts fit the elastic constants to them, and apply the published formulas."}, "structure": {"cell": {"a": 6.212}, "sites": [["Hg", "4a", 0, 0, 0], ["Se", "4c", 0.25, 0.25, 0.25]], "relaxed_in": "rev-vdW-DF2", "starting_structure": "a measured one from the Crystallography Open Database"}, "values": {"longitudinal_sound_speed_of_a_polycrystal_in_km/s": 2.83, "shear_sound_speed_of_a_polycrystal_in_km/s": 1.24, "Debye_mean_of_the_sound_speeds_in_km/s": 1.38, "highest_sound_speed_in_any_direction_in_km/s": 3.03, "lowest_sound_speed_in_any_direction_in_km/s": 0.88, "acoustic_impedance_of_a_polycrystal_in_MRayl": 21.9, "Debye_temperature_from_the_elastic_constants_in_K": 132, "least_lattice_thermal_conductivity_at_300_K_by_Cahill's_model_in_W/(m_K)": 0.3, "lattice_thermal_conductivity_at_300_K_by_Slack's_formula_in_W/(m_K)": null}, "notes_on_the_results": {"notes": ["Sound, from the elastic constants by VASP's rev-vdW-DF2: in a polycrystal 2.83 km/s lengthwise and 1.24 in shear, from a bulk modulus of 46.0 GPa, a shear modulus of 12.0 GPa and a density of 7.75 g/cm³. Its acoustic impedance is 21.9 MRayl.", "The three waves' speeds in km/s are 2.64, 1.56 and 1.56 along a. Over all directions they range from 0.88 to 3.03.", "Debye temperature: 132 K, from a mean speed of 1.38 km/s, which is over the single crystal's directions and weights the slowest waves most.", "Cahill's model gives 0.30 W/(m K) at 300 K for the conductivity that its lattice would have as a glass, which is roughly the least that it could have.", "In rev-vdW-DF2 it is a metal, whose electrons carry and scatter heat, so Slack's estimate is left out."]}, "run_times": {"this_calculation": ["The learned potential PET-OMat, finite-difference Hessian to precondition DFT's relaxation, 2 runs (2 atoms): 7 to 8 s each on 4 vCPUs (AMD EPYC).", "VASP, rev-vdW-DF2 relaxation in a fixed cell for the elastic constants, 2 runs (2 atoms, 19×19×19 k-mesh, 3 steps): 4.0 to 5.8 min each on 16 vCPUs (AMD EPYC).", "Together these used 2.6 vCPU-hours."]}}